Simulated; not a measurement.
{"formula": "MgMnO(PO4)", "space_group": "Cc", "property": "effective masses", "method": {"name": "r²SCAN+U without spin–orbit coupling or phonons, as the bare bands' conductivity masses, averaged over each edge's carriers at 300 K", "program": "The DFT code and BoltzTraP2 26.3.1"}, "notes": ["A carrier's mass is the harmonic mean over directions.", "The distance to the next band is the least at one k-point, among the states within 0.1 eV of the edge.", "The moments are held in their order, which a real crystal may have lost at 300 K. Another order, even of nearly the same energy, can halve or double a heavy mass.", "Values are capped at 50 mₑ. A heavier mass is only rough, and the interpolation's noise can make it far too light.", "These masses can depend strongly on the U, and with the same U two codes differed by a quarter in one of our tests. Real carriers in such a crystal may hop as small polarons, which are left out.", "The remaining notes are on the crystal's structure and ground state.", "In our tests on oxides, the gap in r²SCAN with a U missed measured ones by 0.5 eV on average, and was about as often too wide as too narrow.", "r²SCAN+U can choose the wrong magnetic order, or give one to a crystal that really has none."], "caution": "Some of these results are doubtful; see the notes after them.", "values": {"electron_mass_mₑ": 2.6, "electron_masses_by_direction_mₑ": {"at 9° from the normal to the ab plane": 1.5, "at 9° from a": 2.0, "along b": "over 50"}, "electron_density_of_states_mass_mₑ": 3.9, "effective_density_of_conduction_states_at_300_K_per_cm3": 1.9e+20, "distance_to_the_next_conduction_band_of_its_spin_eV": 1.19, "hole_mass_mₑ": 3.5, "hole_masses_by_direction_mₑ": {"along c": 1.2, "normal to the bc plane": "over 50", "along b": "over 50"}, "hole_density_of_states_mass_mₑ": 10, "effective_density_of_valence_states_at_300_K_per_cm3": 8.1e+20, "distance_to_the_next_valence_band_of_its_spin_eV": 0.23}, "structure": {"cell": {"a": 6.769, "b": 8.294, "c": 6.79, "beta": 113.69}, "sites": [["Mg", "4a", 0, 0.1823, 0], ["Mn", "4a", 0.0647, 0.4911, 0.7987], ["P", "4a", 0.0826, 0.1451, 0.5565], ["O", "4a", 0.0214, 0.2373, 0.7187], ["O", "4a", 0.0715, 0.4114, 0.0563], ["O", "4a", 0.1754, 0.2641, 0.4417], ["O", "4a", 0.2388, 0.0045, 0.668], ["O", "4a", 0.3898, 0.4501, 0.8932]], "relaxed_in": "r²SCAN+U (U = 1.7 eV on Mn)", "starting_structure": "a calculated one from the Materials Project"}, "ground_state": {"method": "r²SCAN+U", "program": "dft", "energy_above_hull_meV_per_atom": 46, "magnetic_order": "antiferromagnetic"}, "notes_on_the_results": {"notes": ["Electrons: 1.53 mₑ at 9° from the normal to the ab plane, 2.02 at 9° from a and 370 along b, with a harmonic mean of 2.61. Their density-of-states mass, with all bands and valleys, is 3.91 mₑ. At the edge's own wavevector, the next band of its spin lies 1.43 eV higher. Among the states within 0.1 eV of the edge, that vertical distance falls to about 1.19 eV.", "Holes: 1.16 mₑ along c, 730 normal to the bc plane and 1400 along b, with a harmonic mean of 3.47. Their density-of-states mass, with all bands and valleys, is 10.1 mₑ. At the edge's own wavevector, the next band of its spin lies 0.39 eV lower. Among the states within 0.1 eV of the edge, that vertical distance falls to about 0.23 eV.", "The gap of these bands, 1.48 eV, is well under HSE06's, 2.99, but HSE06 can overstate the gaps of such compounds, so either may be the nearer.", "The magnetic cell is twice as large as the crystal's primitive cell. That folds the bands, so the next band can be the same one, brought from another wavevector."], "on_the_method": {"known_error": "We have no test on magnets or on bands as narrow as its holes', whose masses depend strongly on the functional and the U, and whose real carriers often hop as small polarons."}}, "run_times": {"this_property": ["r²SCAN+U single point with band energies, 5 runs (32 atoms, 150 k-points, spin-polarised): from 89 s (bands at 52 k-points) to 4.7 min (bands at 320 k-points) on 16 vCPUs (AMD EPYC), summing to 15 min.", "BoltzTraP2, band interpolation and Boltzmann transport (32 atoms, 8 bands, 561 irreducible k-points): 5 s on 4 vCPUs (AMD EPYC).", "Together these used 4.0 vCPU-hours."]}}